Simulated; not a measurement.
{"formula": "La8CoIr3", "space_group": "R-3m", "property": "plasma frequency and Fermi velocity", "method": {"name": "r²SCAN+rVV10", "program": "The DFT code and BoltzTraP2 26.3.1", "known_error": "In our tests on 28 metals, its plasma frequencies missed the measured ones by 13% in the median and were mostly too high, most of all in the magnets Fe and FeSn, at 1.7 and 2.6 times the measured."}, "notes": ["BoltzTraP2 interpolated the bands from 3588 irreducible k-points. The sums over the Fermi surface are at 300 K, without spin–orbit coupling. The plasma frequency is Drude's, unscreened. All electrons are taken to have one mean free path λ, which isn't calculated. Correlations that make electrons heavier are left out.", "These are the figures of the magnetic order that is given, and can change much with that order.", "The remaining notes are on the crystal's structure and ground state.", "r²SCAN puts the magnetic metals Cr, Fe and Co too low in energy beside many of their compounds, so one that has been made can seem unstable, most of all where that element is among its competing phases."], "caution": "The crystal's structure or ground state is in some doubt; see the notes after the results.", "values": {"plasma_frequency_eV": 3.23, "rms_fermi_velocity_1e5_m_per_s": 3.59, "resistivity_times_mean_free_path_1e-16_ohm_m2": 18.7, "lowest_plasma_frequency_eV": 2.91, "highest_plasma_frequency_eV": 3.38, "resistivity_times_mean_free_path_along_best_axis_1e-16_ohm_m2": 17.2, "resistivity_times_mean_free_path_along_worst_axis_1e-16_ohm_m2": 22.4, "spin_polarisation_of_current_percent": -9}, "structure": {"cell": {"a": 8.554, "c": 17.407}, "sites": [["La", "6c", 0, 0, 0.2516], ["La", "18h", 0.1626, 0.8374, 0.0819], ["Co", "3a", 0, 0, 0], ["Ir", "9e", 0.5, 0, 0]], "relaxed_in": "r²SCAN+rVV10", "starting_structure": "a calculated one from the Alexandria database"}, "ground_state": {"method": "r²SCAN+rVV10", "program": "dft", "energy_above_hull_meV_per_atom": 63, "magnetic_order": "ferromagnetic"}, "notes_on_the_results": {"notes": ["The plasma frequency is 3.38 eV in the ab plane and 2.91 along c, with a root mean square of 3.23.", "The resistivity times λ is 17.2 × 10⁻¹⁶ Ω m² in the ab plane and 22.4 along c, with a harmonic mean of 18.7.", "The mean plasma frequency is 2.18 eV for the majority spin and 2.39 eV for the minority spin, which add in squares. In these sums the two spins have 0.49 and 0.46 states per eV and atom, with root-mean-square velocities of 3.38 and 3.79 × 10⁵ m/s. With one relaxation time, the current's spin polarisation is 9%, in favour of the minority spin.", "The remaining notes are on the crystal's structure and ground state.", "The crystal's strongest bonds, judged by their lengths, formed layers before its relaxation, and now form a three-dimensional network.", "DFT often gives a metal weak moments that the real one lacks, so this one's may not be real."]}, "run_times": {"this_property": ["r²SCAN+rVV10 single point with band energies, 19 runs (12 atoms, 7×7×7 k-mesh, spin-polarised): from 67 s (bands at 32 k-points) to 3.2 min (bands at 513 k-points) on 16 vCPUs (AMD EPYC), summing to 35 min.", "BoltzTraP2, band interpolation and Boltzmann transport, 5 runs (12 atoms): from 5 s (16 bands, 32 irreducible k-points) to 20 s (17 bands, 1,313 irreducible k-points) on 4 vCPUs (AMD EPYC), summing to 48 s.", "BoltzTraP2, band interpolation and Boltzmann transport (12 atoms, 17 bands, 3,588 irreducible k-points): 61 s on 32 vCPUs (AMD EPYC).", "Together these used 10 vCPU-hours."]}}